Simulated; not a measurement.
{"formula": "GeAsTe3", "space_group": "P-31m", "property": "quasiparticle band gap", "method": {"name": "G₀W₀ from r²SCAN, without phonons or spin–orbit coupling, but for the values that name the coupling", "program": "dft", "known_error": "In our tests on 16 semiconductors with heavy atoms, none an oxide, G₀W₀ from r²SCAN missed the measured band gap by 0.2 eV on average without spin–orbit coupling, and by 0.13 with it."}, "notes": ["For the gap with spin–orbit coupling, each band edge is moved as the coupling moves it in r²SCAN.", "The DFT code gives the quasiparticle levels, and our own scripts extrapolate them in plane waves and k-points and interpolate them onto a denser mesh of k-points.", "Coordinates of k are in the reciprocal axes of the conventional cell."], "structure": {"cell": {"a": 7.033, "c": 7.112}, "sites": [["Ge", "2e", 0, 0, 0.1668], ["As", "2c", "1/3", "2/3", 0], ["Te", "6k", 0.355, 0, 0.2624]], "relaxed_in": "r²SCAN+rVV10", "starting_structure": "a guess, made by putting other elements into another crystal's structure, and relaxing or resizing it with learned potentials"}, "values": {"band_gap_eV": 0.69, "gap_type": "indirect", "valence_top_at": "near k = (0.09, 0.09, 0.44)", "conduction_bottom_at": "A", "least_direct_gap_eV": 0.83, "least_direct_gap_at": "A", "numerical_error_eV": 0.06, "quasiparticle_weight_at_valence_top": 0.76, "quasiparticle_weight_at_conduction_bottom": 0.77, "gap_between_the_same_states_in_r²SCAN_eV": 0.44, "gap_between_the_same_states_with_bare_exchange_eV": 4.1, "band_gap_with_spin_orbit_eV": 0.6, "least_direct_gap_with_spin_orbit_eV": 0.66}, "ground_state": {"method": "r²SCAN+rVV10", "program": "dft", "energy_above_hull_meV_per_atom": 15, "band_gap_eV": 0.42, "band_gap_with_spin_orbit_eV": 0.33, "magnetic_order": "none"}, "notes_on_the_results": {"notes": ["G₀W₀ starts from r²SCAN without rVV10, whose gap on this structure is 0.44 eV.", "At their nearest, the two edges' k-points lie 0.17 Å⁻¹ apart.", "On 64 k-points, with the screening and the empty bands cut off at 100 eV, G₀W₀'s gap is an unconverged 0.70 eV. Extrapolating the mesh, from 27 and 64 points, changes that by +0.02 eV. Extrapolating the basis, by runs with harder PAW files and cutoffs of up to 260 eV on a coarser mesh, and by a remainder that is fitted to higher cutoffs in small cells, changes it by −0.03 eV. An edge lies between the mesh's points, where the correction is interpolated. The numerical error is about ±0.06 eV, mostly from the basis."]}, "run_times": {"this_property": ["G₀W₀@r²SCAN quasiparticle energies with their ground state, 2 runs (10 atoms): 24 s (3×3×3 k-mesh, 769 bands, 100 eV screening cutoff) and 52 s (3 k-points, 2,977 bands, 260 eV screening cutoff) on 16 vCPUs (AMD EPYC).", "G₀W₀@r²SCAN quasiparticle energies with their ground state (10 atoms, 4×4×4 k-mesh, 769 bands, 100 eV screening cutoff): 24 s on 60 vCPUs (Intel Xeon).", "G₀W₀@r²SCAN quasiparticle energies with their ground state, 3 runs (10 atoms, 3 k-points): from 14 s (769 bands, 100 eV screening cutoff) to 68 s (1,543 bands, 165 eV screening cutoff) on 4 vCPUs (AMD EPYC), summing to 1.9 min.", "r²SCAN+rVV10 single point with band energies, 2 runs (10 atoms, 81 k-points): 10 s (bands at 6 k-points) and 11 s (bands at 2 k-points) on 4 vCPUs (AMD EPYC).", "r²SCAN single point, 2 runs (10 atoms): 7 s (4×4×4 k-mesh) and 9 s (150 k-points) on 4 vCPUs (AMD EPYC).", "r²SCAN single point with band energies (10 atoms, 81 k-points, bands at 66 k-points): 8 s on 16 vCPUs (AMD EPYC).", "r²SCAN single point with band energies, 4 runs (10 atoms, 81 k-points): from 9 s to 11 s (both of those: bands at 21 k-points) on 4 vCPUs (AMD EPYC), summing to 39 s.", "r²SCAN+SOC single point with band energies (10 atoms, 4×4×4 k-mesh, with a search for the band edges over many further k-points): 14 s on 16 vCPUs (AMD EPYC).", "r²SCAN single point with band energies (10 atoms, 81 k-points, bands at 2 k-points): 11 s on 4 vCPUs (AMD EPYC).", "Together these used 64 vCPU-minutes."]}}